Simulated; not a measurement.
{"formula": "Na2Er2O(BO3)2", "space_group": "P2_1/c", "property": "electric field gradients and quadrupole couplings", "method": {"name": "r²SCAN", "program": "our DFT code", "known_error": "In our tests on 74 crystals, 83 quadrupole couplings of various elements lay typically 10% from the measured ones, and within 25% four times in five, though small ones can be far off."}, "notes": ["The gradients are for atoms at rest. Vzz is the tensor's principal value of largest size. A coupling is the size of eQVzz/h, for the isotope's tabulated quadrupole moment Q (Stone, IAEA, INDC(NDS)-0833, 2021). A site's number counts its element's sites in the structure's order.", "Any hyperfine field from the 4f moments of Er is left out.", "The remaining notes are on the crystal's structure and ground state.", "Er is calculated as trivalent, with its 4f electrons held in the core, so their moment and levels are left out. Its PAW file is pslibrary's, regenerated with an added f projector that was set by agreement with VASP.", "The gap in r²SCAN is usually too narrow, but the 4f levels that are left out, above all Pr's and Tb's, can really lie inside a wide gap, and make the real one narrower still."], "caution": "Some of these results are doubtful; see the notes after them.", "values": {"sites": {"Na1": {"Vzz_1e21_V_per_m2": 1.17, "asymmetry": 0.44, "isotope": "23Na", "quadrupole_coupling_size_MHz": 2.94, "highest_NQR_line_MHz": 1.52}, "Na2": {"Vzz_1e21_V_per_m2": 1.38, "asymmetry": 0.77, "isotope": "23Na", "quadrupole_coupling_size_MHz": 3.46, "highest_NQR_line_MHz": 1.89}, "Er1": {"Vzz_1e21_V_per_m2": null}, "Er2": {"Vzz_1e21_V_per_m2": null}, "B1": {"Vzz_1e21_V_per_m2": 2.63, "asymmetry": 0.33, "Vzz_axis": "at 90° to its shortest bond (to O)", "isotope": "11B", "quadrupole_coupling_size_MHz": 2.59, "highest_NQR_line_MHz": 1.32}, "B2": {"Vzz_1e21_V_per_m2": 2.63, "asymmetry": 0.24, "Vzz_axis": "at 90° to its shortest bond (to O)", "isotope": "11B", "quadrupole_coupling_size_MHz": 2.58, "highest_NQR_line_MHz": 1.3}, "O1": {"Vzz_1e21_V_per_m2": -5.3, "asymmetry": 0.49, "isotope": "17O", "quadrupole_coupling_size_MHz": 3.28, "highest_NQR_line_MHz": 0.943}, "O2": {"Vzz_1e21_V_per_m2": -5.43, "asymmetry": 0.61, "isotope": "17O", "quadrupole_coupling_size_MHz": 3.36, "highest_NQR_line_MHz": 0.948}, "O3": {"Vzz_1e21_V_per_m2": -5.66, "asymmetry": 0.42, "isotope": "17O", "quadrupole_coupling_size_MHz": 3.5, "highest_NQR_line_MHz": 1.02}, "O4": {"Vzz_1e21_V_per_m2": 5.74, "asymmetry": 0.86, "isotope": "17O", "quadrupole_coupling_size_MHz": 3.55, "highest_NQR_line_MHz": 0.962}, "O5": {"Vzz_1e21_V_per_m2": -5.35, "asymmetry": 0.83, "isotope": "17O", "quadrupole_coupling_size_MHz": 3.31, "highest_NQR_line_MHz": 0.901}, "O6": {"Vzz_1e21_V_per_m2": 4.9, "asymmetry": 0.74, "isotope": "17O", "quadrupole_coupling_size_MHz": 3.03, "highest_NQR_line_MHz": 0.836}, "O7": {"Vzz_1e21_V_per_m2": 1.1, "asymmetry": 0.44, "isotope": "17O", "quadrupole_coupling_size_MHz": 0.682, "highest_NQR_line_MHz": 0.197}}}, "structure": {"cell": {"a": 10.5, "b": 6.155, "c": 10.132, "beta": 117.72}, "sites": [["Na", "4e", 0.0241, 0.058, 0.2611], ["Na", "4e", 0.111, 0.7333, 0.0495], ["Er", "4e", 0.3179, 0.0813, 0.9143], ["Er", "4e", 0.4848, 0.5391, 0.1831], ["B", "4e", 0.1857, 0.2481, 0.5818], ["B", "4e", 0.2933, 0.6528, 0.8522], ["O", "4e", 0.1029, 0.1639, 0.9443], ["O", "4e", 0.1332, 0.1461, 0.666], ["O", "4e", 0.1843, 0.7474, 0.8665], ["O", "4e", 0.335, 0.2354, 0.1339], ["O", "4e", 0.3525, 0.0447, 0.4146], ["O", "4e", 0.3517, 0.7414, 0.2713], ["O", "4e", 0.474, 0.6254, 0.5966]], "relaxed_in": "r²SCAN", "starting_structure": "a calculated one from the Materials Project"}, "ground_state": {"method": "r²SCAN", "program": "our DFT code", "energy_above_hull_meV_per_atom": 0, "magnetic_order_without_4f_moments": "none"}, "notes_on_the_results": {"notes": ["In 10²¹ V/m², Vzz comes out as −12.4 (asymmetry 0.72) at Er1 and −22.8 (asymmetry 0.66) at Er2. That isn't given as a value, since the 4f electrons are frozen as a round shell, which leaves out their own gradient.", "By Löwdin's projections, B1's p orbital along the axis of Vzz holds 0.58 electrons, and the two across it 0.65 each on average; B2's p orbital along the axis of Vzz holds 0.58 electrons, and the two across it 0.66 each on average. These counts move charge from anions to cations, so they compare only between sites with like neighbours, and to about 0.03 electron. In our tests an imbalance of under 0.2 electron followed the gradient poorly.", "Where the asymmetry is near 1, Vzz's sign and axis say little."]}, "run_times": {"this_property": ["Our DFT code, r²SCAN single point with electric field gradients (52 atoms, 72 k-points): 36 s on 16 vCPUs (AMD EPYC).", "Our DFT code, r²SCAN single point (52 atoms, 72 k-points): 42 s on 16 vCPUs (AMD EPYC).", "Together these used 21 vCPU-minutes."]}}